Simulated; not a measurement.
{"formula": "Ca3CuZn", "space_group": "C2/m", "property": "Bader charges", "method": {"name": "r²SCAN, with Bader's analysis of the density", "program": "our DFT code", "known_error": "In our tests on over 100 crystals, our DFT code's and VASP's mean charges of an element differed by 0.01 e in the median, and by about 0.3 e at most, in perchlorates, where our DFT code's match a calculation with all the electrons."}, "notes": ["Sites are numbered by element in the order of the structure's list, and are given only where an element's atoms differ by 0.05 e or more.", "A Bader charge is not an oxidation state: in a salt it's usually smaller, and in an alloy it also counts how the atoms share the space.", "Our own script averages the atoms' charges, and gives any maximum of the density on a bond between two like atoms of a non-metal or metalloid to those atoms.", "Electrons between the atoms, as in an electride, count as an atom's unless the density has a maximum there."], "structure": {"cell": {"a": 10.423, "b": 6.617, "c": 8.947, "beta": 115.66}, "sites": [["Ca", "4i", 0.0145, 0, 0.2422], ["Ca", "4i", 0.295, 0, 0.6626], ["Ca", "4i", 0.3089, 0, 0.1395], ["Cu", "4g", 0, 0.3178, 0], ["Zn", "4h", 0, 0.3099, 0.5]], "relaxed_in": "r²SCAN", "starting_structure": "a calculated one from the Alexandria database"}, "values": {"mean_charges_e": {"Ca": 1.22, "Cu": -1.88, "Zn": -1.78}, "charges_of_unlike_sites_e": {"Ca1": 1.13, "Ca2": 1.27, "Ca3": 1.26}, "mean_basin_volumes_Å3": {"Ca": 18.3, "Cu": 40.3, "Zn": 44.0}}, "ground_state": {"method": "r²SCAN", "program": "our DFT code", "energy_above_hull_meV_per_atom": 51, "magnetic_order": "none"}, "run_times": {"this_property": ["Our DFT code, r²SCAN single point with Bader charges (10 atoms, 320 k-points): 19 s on 16 vCPUs (Intel Xeon)."]}}